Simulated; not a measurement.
{"formula": "Mg3Mn2Si4O14", "space_group": "C2/c", "property": "orbital make-up of the electronic states", "method": {"name": "r²SCAN+U (U = 1.7 eV on Mn), with Löwdin's projections of the states", "program": "our DFT code", "known_error": "In our tests on eleven compounds of Cr to Ni, VASP's U, which acts on other orbitals than our DFT code's, gave the d states 1 to 9 points more of the valence edge, in one made the lowest empty state another band's, and moved the d states' centre up by up to 0.4 eV and the anion's p down by up to 0.6 in the five where those were compared, while another choice of orbitals often changes a share by 10 to 60% of itself."}, "notes": ["Our DFT code projects the states on free atoms' orbitals, made orthogonal by Löwdin's method, and our own script averages over energy, so counts and shares are approximate.", "A shell's centre is the mean energy of the middle 80% of its filled states, over all its element's atoms, and its marks are the means around their 10% and 90% points. Its count includes its share of the bonds, so a formally empty shell has one too.", "What a shell has below the lowest energy that is counted, as in the 2s bands of N, O and F, is left out, so its count can be short.", "Energies are from the valence-band top, and states are counted down to −12 eV. A shell may have gaps between its marks, so its centre is a mean and needn't be a level. Weight in a distant band can pull a mark far out, and the centre too.", "The U lowers the filled states of the shell that it acts on and raises the empty ones, so these figures depend on its size.", "The shares of the highest filled and the lowest empty state are means over any states that are degenerate with them. Those within 0.3 eV can differ, since a flatter band nearby can outweigh that state.", "The rest of the states lies in shells that aren't named, such as most elements' outer s, or in no orbital, as between the atoms. Most metals' empty p shells aren't projected on, so their neighbours' counts and shares take in part of that weight.", "The remaining notes are on the crystal's structure and ground state.", "In our tests on oxides, the gap in r²SCAN with a U missed measured ones by 0.5 eV on average, and was about as often too wide as too narrow.", "r²SCAN+U can choose the wrong magnetic order, or give one to a crystal that really has none."], "caution": "The crystal's structure or ground state is in some doubt; see the notes after the results.", "values": {"filled_shells": {"Mn 3d": {"electrons_per_atom": 4.9, "centre_eV": -3.22, "lower_mark_eV": -5.5, "upper_mark_eV": -0.7}, "Si 3p": {"electrons_per_atom": 0.9, "centre_eV": -5.38, "lower_mark_eV": -7.4, "upper_mark_eV": -3.1}, "O 2p": {"electrons_per_atom": 5.2, "centre_eV": -3.51, "lower_mark_eV": -6.5, "upper_mark_eV": -1.4}}, "shares_within_0.3_eV_of_the_valence_band_top_percent": {"O 2p": 67, "Mn 3d": 29, "the rest": 3}, "shares_within_0.3_eV_of_the_conduction_band_bottom_percent": {"Mn 3d": 54, "O 2p": 37, "Si 3p": 1, "the rest": 9}, "shares_of_the_highest_filled_state_percent": {"O 2p": 75, "Mn 3d": 22, "the rest": 2}, "shares_of_the_lowest_empty_state_percent": {"Mn 3d": 56, "O 2p": 31, "Si 3p": 2, "the rest": 11}, "other_spins_edge_below_the_valence_band_top_eV": 0.57, "other_spins_edge_above_the_conduction_band_bottom_eV": 1.18, "top_and_bottom_have_opposite_spins": false}, "structure": {"cell": {"a": 16.898, "b": 7.555, "c": 9.869, "beta": 124.35}, "sites": [["Mg", "4e", 0, 0.3918, 0.25], ["Mg", "8f", 0.1667, 0.0942, 0.3855], ["Mn", "4a", 0, 0, 0], ["Mn", "4e", 0, 0.7881, 0.25], ["Si", "8f", 0.1182, 0.3683, 0.1045], ["Si", "8f", 0.1847, 0.2638, 0.7032], ["O", "8f", 0.0467, 0.4102, 0.9107], ["O", "8f", 0.0707, 0.0409, 0.912], ["O", "8f", 0.0709, 0.2445, 0.1773], ["O", "8f", 0.1119, 0.1151, 0.6932], ["O", "8f", 0.1514, 0.4582, 0.7244], ["O", "8f", 0.1989, 0.2781, 0.5563], ["O", "8f", 0.2135, 0.2839, 0.1268]], "relaxed_in": "r²SCAN+U (U = 1.7 eV on Mn)", "starting_structure": "a calculated one from the Materials Project"}, "ground_state": {"method": "r²SCAN+U", "program": "our DFT code", "energy_above_hull_meV_per_atom": 76, "magnetic_order": "ferromagnetic", "kind_of_order_is_decided_in_this_method": false}, "notes_on_the_results": {"notes": ["The remaining notes are on the crystal's structure and ground state.", "The magnetic order is undecided, since the lowest states are too close to rank with confidence.", "The gap depends on the order: in r²SCAN+U and on the same k-points, another state, with opposed spins and no net moment, has a gap that is 0.05 eV wider.", "The electrons with a U may settle in several states, and this is the lowest that a search found in this cell."]}, "run_times": {"this_property": ["Our DFT code, r²SCAN+U single point with density of states (46 atoms, 5×5×5 k-mesh, 10×10×10 k-mesh for the density of states, spin-polarised): 12 min on 16 vCPUs (AMD EPYC)."]}}